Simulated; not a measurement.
{"formula": "Rb3P6N11", "space_group": "P4_132", "property": "relaxed structure and formation energy", "method": {"name": "r²SCAN", "program": "dft", "known_error": "On compounds other than oxides and halides in our tests, it missed measured formation enthalpies by 0.06 eV per atom and volumes by 1.6% on average. Its competing phases and elements may have used any of our builds. Put on one zero, their energies agreed within 0.13 meV per atom in nine of ten, but about one magnetic run in fifty ended in another state."}, "notes": ["A learned potential took the relaxation's first steps, and DFT finished it. No distortion of lower symmetry was looked for, except any that an order of spins or orbitals brings, so the crystal may be unstable against one.", "The hull is built from a list of measured and predicted phases of these elements, in the same method. Most of those were relaxed by a learned potential and then loosely by DFT, which in a few left the potential's cell as it was.", "A label such as Rb1 counts that element's sites, in the structure's order.", "The formation energy is relative to bcc Rb, black P (measured enthalpies usually start from red P or else from white P, which lies higher) and N₂ molecules.", "Our list of phases has no other structure of this formula, so none was compared.", "The gap in r²SCAN is typically 20 to 30% too narrow, by our tests."], "values": {"formation_energy_eV_per_atom": -0.764, "energy_above_hull_meV_per_atom": 0, "cohesive_energy_eV_per_atom": 4.53, "band_gap_eV": 4.5, "gap_is_direct": true, "least_direct_gap_eV": 4.5, "density_g_per_cm3": 3.4, "volume_Å3_per_atom": 14.57, "magnetic_order": "none", "dimensions_of_bonding": 3, "is_polar": false, "nearest_neighbours_Å": {"P–N": 1.59, "Rb–N": 2.89}, "neighbours": {"Rb1": "8 N (2 at 3.20 and 6 at 3.34 Å) [6 more N at 3.98 Å]", "Rb2": "9 N (3 at 2.89, 3 at 3.09 and 3 at 3.42 Å) [1 more N at 3.85 Å]", "P": "4 N at 1.59 to 1.71 Å", "N1": "3 P at 1.71 Å and 1 Rb at 3.20 Å", "N2": "2 P at 1.63 Å (110° apart) and 4 Rb (2 at 3.34 and 2 at 3.42 Å)", "N3": "2 P at 1.59 and 1.62 Å (131° apart) and 2 Rb at 2.89 and 3.09 Å"}, "shortest_distances_of_other_pairs_Å": {"Rb–P": 3.53}, "lowest_mixture_of_other_formulas": [{"formula": "RbP4N7", "space_group": "Pnma", "share_of_atoms": 0.6, "formation_energy_eV_per_atom": -0.642, "structure_is_from": "the Materials Project"}, {"formula": "RbPN2", "space_group": "Cmce", "share_of_atoms": 0.4, "formation_energy_eV_per_atom": -0.69, "structure_is_from": "our own calculations"}], "energy_above_that_mixture_meV_per_atom": -103}, "structure": {"cell": {"a": 10.525}, "sites": [["Rb", "4a", 0.375, 0.375, 0.375], ["Rb", "8c", 0.7619, 0.7619, 0.7619], ["P", "24e", 0.0405, 0.8206, 0.5475], ["N", "8c", 0.1994, 0.1994, 0.1994], ["N", "12d", 0.125, 0.1914, 0.4414], ["N", "24e", 0.0109, 0.3466, 0.2767]], "relaxed_in": "r²SCAN", "before_relaxation": {"source": "a calculated one from the Materials Project", "space_group": "P4_132", "cell": {"a": 10.506}, "sites": [["Rb", "4a", 0.375, 0.375, 0.375], ["Rb", "8c", 0.7626, 0.7626, 0.7626], ["P", "24e", 0.0404, 0.8206, 0.5475], ["N", "8c", 0.1993, 0.1993, 0.1993], ["N", "12d", 0.125, 0.1914, 0.4414], ["N", "24e", 0.0113, 0.3467, 0.2765]]}}, "notes_on_the_results": {"notes": ["Through its 4 N, P shares corners with 5 P (P–N–P 110 to 131°). That count leaves out Rb.", "The relaxed crystal is itself among the listed phases, one from the Materials Project, and the Materials Project or the COD lists a sample in its space group.", "No moments survive from a start with parallel spins.", "The band gap is direct, at Γ."]}, "run_times": {"relaxation_and_ground_state": ["The learned potential PET-MAD, first guess at the structure, which DFT may not use (80 atoms): 18 s on 4 vCPUs (AMD EPYC).", "r²SCAN single point, 2 runs (80 atoms): 16 s (32 k-points) and 30 s (3×3×3 k-mesh, spin-polarised) on 16 vCPUs (AMD EPYC).", "r²SCAN relaxation (80 atoms, 3×3×3 k-mesh, 5 steps): 30 s on 16 vCPUs (AMD EPYC).", "r²SCAN single point with band energies, 2 runs (80 atoms, 3×3×3 k-mesh): 22 s (bands at 2 k-points) and 37 s (bands at 16 k-points) on 16 vCPUs (AMD EPYC).", "Together these used 37 vCPU-minutes."]}}